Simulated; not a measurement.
{"formula": "CoRuAl2", "space_group": "P4/mmm", "property": "plasma frequency and Fermi velocity", "method": {"name": "r²SCAN", "program": "The DFT code and BoltzTraP2 26.3.1", "known_error": "In our tests on 28 metals, its plasma frequencies missed the measured ones by 13% in the median and were mostly too high, most of all in the magnets Fe and FeSn, at 1.7 and 2.6 times the measured."}, "notes": ["BoltzTraP2 interpolated the bands from 847 irreducible k-points. The sums over the Fermi surface are at 300 K, without spin–orbit coupling, averaged over magnetic domains. The plasma frequency is Drude's, unscreened. All electrons are taken to have one mean free path λ, which isn't calculated. Correlations that make electrons heavier are left out.", "These are the figures of the magnetic order that is given, and can change much with that order.", "The remaining notes are on the crystal's structure and ground state.", "r²SCAN puts the magnetic metals Cr, Fe and Co too low in energy beside many of their compounds, so one that has been made can seem unstable, most of all where that element is among its competing phases."], "caution": "The crystal's structure or ground state is in some doubt; see the notes after the results.", "values": {"plasma_frequency_eV": 4.55, "rms_fermi_velocity_1e5_m_per_s": 5.13, "resistivity_times_mean_free_path_1e-16_ohm_m2": 13.3, "lowest_plasma_frequency_eV": 4.32, "highest_plasma_frequency_eV": 4.99, "resistivity_times_mean_free_path_along_best_axis_1e-16_ohm_m2": 11.1, "resistivity_times_mean_free_path_along_worst_axis_1e-16_ohm_m2": 14.7}, "structure": {"cell": {"a": 4.095, "c": 2.974}, "sites": [["Co", "1a", 0, 0, 0], ["Ru", "1c", 0.5, 0.5, 0], ["Al", "2e", 0, 0.5, 0.5]], "relaxed_in": "r²SCAN", "starting_structure": "a calculated one from the Open Quantum Materials Database"}, "ground_state": {"method": "r²SCAN", "program": "dft", "energy_above_hull_meV_per_atom": 9, "magnetic_order": "antiferromagnetic"}, "notes_on_the_results": {"notes": ["The plasma frequency is 4.32 eV in the ab plane and 4.99 along c, with a root mean square of 4.55. On their own k-mesh, these sums have 0.38 states per eV and atom at the Fermi level.", "The resistivity times λ is 14.7 × 10⁻¹⁶ Ω m² in the ab plane and 11.1 along c, with a harmonic mean of 13.3.", "The remaining notes are on the crystal's structure and ground state.", "The crystal lies 9 meV per atom above another structure of this formula, one from the Materials Project in space group Fm-3m.", "DFT often gives a metal weak moments that the real one lacks, so this one's may not be real."]}, "run_times": {"this_property": ["r²SCAN single point with band energies, 5 runs (8 atoms, 2,048 k-points, spin-polarised): from 18 s to 55 s (both of those: bands at 320 k-points) on 16 vCPUs, summing to 3.1 min.", "BoltzTraP2, band interpolation and Boltzmann transport, 3 runs (8 atoms, 14 bands): from 8 s (138 irreducible k-points) to 15 s (847 irreducible k-points) on 4 vCPUs (AMD EPYC), summing to 31 s.", "Together these used 52 vCPU-minutes."]}}